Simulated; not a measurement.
{"formula": "MgIr4B3", "space_group": "Pmmm", "property": "relaxed structure and formation energy", "method": {"name": "r²SCAN", "program": "our DFT code", "known_error": "On alloys and other crystals with few anions or none in our tests, it missed measured formation enthalpies by 0.05 eV per atom and volumes by 1.5% on average. Its competing phases and elements may have used any of our builds. Put on one zero, their energies agreed within 0.13 meV per atom in nine of ten, but about one magnetic run in fifty ended in another state."}, "notes": ["A learned potential took the relaxation's first steps, and DFT finished it. No distortion of lower symmetry was looked for, except any that an order of spins or orbitals brings, so the crystal may be unstable against one.", "The values with spin–orbit coupling rest on a further run, with no atom moved. All the others leave it out. In our tests on six compounds, our DFT code and VASP differed by 0.01 eV per atom on average in the coupling's effect on the formation energy.", "The hull is built from a list of measured and predicted phases of these elements, in the same method. Most of those were relaxed by a learned potential and then loosely by DFT, which in a few left the potential's cell as it was.", "In our tests the cohesive energies of 22 transition metals missed by 0.4 eV per atom on average, and a compound carries its elements' errors in proportion.", "The states at the Fermi level are averaged over about 0.1 eV.", "A label such as Mg1 counts that element's sites, in the structure's order.", "The formation energy is relative to hcp Mg, fcc Ir and α-rhombohedral B.", "Our list of phases has no other structure of this formula, so none was compared."], "structure": {"cell": {"a": 2.815, "b": 2.846, "c": 23.535}, "sites": [["Mg", "1a", 0, 0, 0], ["Mg", "1d", 0.5, 0, 0.5], ["Ir", "2q", 0, 0, 0.3062], ["Ir", "2r", 0, 0.5, 0.4137], ["Ir", "2s", 0.5, 0, 0.1977], ["Ir", "2t", 0.5, 0.5, 0.0875], ["B", "2q", 0, 0, 0.1228], ["B", "2r", 0, 0.5, 0.2399], ["B", "2s", 0.5, 0, 0.3758]], "relaxed_in": "r²SCAN", "before_relaxation": {"source": "a guess, made by putting other elements into another crystal's structure, and relaxing or resizing it with learned potentials", "space_group": "Pmmm", "cell": {"a": 2.805, "b": 2.84, "c": 23.644}, "sites": [["Mg", "1a", 0, 0, 0], ["Mg", "1d", 0.5, 0, 0.5], ["Ir", "2q", 0, 0, 0.3065], ["Ir", "2r", 0, 0.5, 0.4142], ["Ir", "2s", 0.5, 0, 0.1978], ["Ir", "2t", 0.5, 0.5, 0.0875], ["B", "2q", 0, 0, 0.1238], ["B", "2r", 0, 0.5, 0.2404], ["B", "2s", 0.5, 0, 0.3756]]}}, "values": {"formation_energy_eV_per_atom": -0.393, "energy_above_hull_meV_per_atom": 7, "cohesive_energy_eV_per_atom": 6.49, "band_gap_eV": 0.0, "states_at_fermi_level_per_eV_per_atom": 0.26, "unenhanced_sommerfeld_coefficient_mJ_per_K2_per_mol_of_atoms": 0.61, "density_g_per_cm3": 14.54, "volume_Å3_per_atom": 11.79, "magnetic_order": "none", "formation_energy_with_spin_orbit_eV_per_atom": -0.37, "band_gap_with_spin_orbit_eV": 0.0, "states_at_fermi_level_with_spin_orbit_per_eV_per_atom": 0.28, "dimensions_of_bonding": 3, "is_polar": false, "nearest_neighbours_Å": {"Ir–B": 2.11, "Mg–Mg": 2.82}, "neighbours": {"Mg1 and Mg2": "4 Mg at 2.82 to 2.85 Å, 8 Ir at 2.85 to 2.87 Å and 2 B at 2.89 to 2.92 Å", "Ir1": "4 B (2 at 2.11 and 2 at 2.16 Å) and 8 Ir at 2.82 to 2.92 Å", "Ir2 and Ir4": "4 B at 2.17 to 2.19 Å, 6 Ir at 2.82 to 2.96 Å and 4 Mg at 2.85 to 2.87 Å", "Ir3": "6 B (4 at 2.23 and 2 at 2.26 Å) and 8 Ir at 2.82 to 2.96 Å [IrB₆ trigonal prism]", "B1 and B3": "6 Ir at 2.16 to 2.26 Å and 1 Mg at 2.89 to 2.92 Å", "B2": "6 Ir (2 at 2.11 and 4 at 2.23 Å)"}, "lowest_mixture_of_other_formulas": [{"formula": "Ir4B3", "space_group": "Fmm2", "share_of_atoms": 0.464, "formation_energy_eV_per_atom": -0.26, "structure_is_from": "our own calculations"}, {"formula": "Mg10Ir19B16", "space_group": "I-43m", "share_of_atoms": 0.384, "formation_energy_eV_per_atom": -0.521, "structure_is_from": "the Materials Project"}, {"formula": "Mg6Ir11B6", "space_group": "Pmmm", "share_of_atoms": 0.152, "formation_energy_eV_per_atom": -0.522, "structure_is_by_analogy": true}], "energy_above_that_mixture_meV_per_atom": 7}, "notes_on_the_results": {"notes": ["The relaxed crystal is itself among the listed phases, one built by analogy with a form of Ir₄ZnB₃.", "No lower state came from starting with parallel spins."]}, "run_times": {"relaxation_and_ground_state": ["The learned potential PET-MAD, first guess at the structure, which DFT may not use (16 atoms): 8 s on 4 vCPUs (AMD EPYC).", "Our DFT code, r²SCAN single point, 4 runs (16 atoms): from 16 s (162 k-points, light settings) to 32 s (162 k-points, spin-polarised, light settings) on 4 vCPUs (AMD EPYC), summing to 91 s.", "Our DFT code, r²SCAN single point (16 atoms, 540 k-points): 17 s on 16 vCPUs (AMD EPYC).", "Our DFT code, r²SCAN relaxation (16 atoms, 200 k-points, 4 steps): 15 s on 16 vCPUs (AMD EPYC).", "Our DFT code, r²SCAN single point with band energies (16 atoms, 224 k-points, bands at 226 k-points): 17 s on 16 vCPUs (AMD EPYC).", "Our DFT code, r²SCAN single point with density of states (16 atoms, 98 k-points, 784-point k-mesh for the density of states): 12 s on 16 vCPUs (AMD EPYC).", "Our DFT code, r²SCAN+SOC single point with density of states (16 atoms, 98 k-points, 784-point k-mesh for the density of states): 49 s on 16 vCPUs (AMD EPYC).", "Together these used 36 vCPU-minutes."]}}